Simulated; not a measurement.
{"formula": "LiHf2Al9", "space_group": "P4/mmm", "property": "Bader charges", "method": {"name": "r²SCAN, with Bader's analysis of the density", "program": "our DFT code", "known_error": "In our tests on over 100 crystals, our DFT code's and VASP's mean charges of an element differed by 0.01 e in the median, and by about 0.3 e at most, in perchlorates, where our DFT code's match a calculation with all the electrons."}, "notes": ["Sites are numbered by element in the order of the structure's list, and are given only where an element's atoms differ by 0.05 e or more.", "A Bader charge is not an oxidation state: in a salt it's usually smaller, and in an alloy it also counts how the atoms share the space.", "Our own script averages the atoms' charges, and gives any maximum of the density on a bond between two like atoms of a non-metal or metalloid to those atoms.", "Electrons between the atoms, as in an electride, count as an atom's unless the density has a maximum there.", "The values leave out spin–orbit coupling."], "values": {"mean_charges_e": {"Li": 0.85, "Hf": 0.69, "Al": -0.25}, "charges_of_unlike_sites_e": {"Al1": -0.41, "Al2": -0.26, "Al3": -0.26, "Al4": -0.2}, "mean_basin_volumes_Å3": {"Li": 3.3, "Hf": 17.0, "Al": 17.8}}, "structure": {"cell": {"a": 4.039, "c": 12.123}, "sites": [["Li", "1a", 0, 0, 0], ["Hf", "2g", 0, 0, 0.3329], ["Al", "1c", 0.5, 0.5, 0], ["Al", "2e", 0, 0.5, 0.5], ["Al", "2h", 0.5, 0.5, 0.3308], ["Al", "4i", 0, 0.5, 0.1603]], "relaxed_in": "r²SCAN", "starting_structure": "a calculated one from the Alexandria database"}, "ground_state": {"method": "r²SCAN", "program": "our DFT code", "energy_above_hull_meV_per_atom": 18, "magnetic_order": "none"}, "run_times": {"this_property": ["Our DFT code, r²SCAN single point with Bader charges (12 atoms, 432 k-points): 34 s on 4 vCPUs (Intel Xeon)."]}}